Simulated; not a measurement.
{"series": "Reduction of Cr(VI) with n × fluoride, at a net charge of −2, to Cr(III), with a proton for each electron", "what_changes": "the number of ligands, n", "about": "These values are gathered from the members' own records, and the series may have further members that aren't given here. A pair of members is compared in the methods that have both. The methods disagree on it if two put it in opposite orders, each by more than any stated margin, and it's otherwise too close to tell if one is within that margin. Signs are counted likewise. A percentage is null where the mean size is within the margin. Agreement between methods doesn't show that they're right.", "quantities": [{"quantity": "standard potential against the hydrogen electrode, in V, with 12 outer waters", "methods_and_checks": ["Single points in def2-TZVPD and SMD water, with any CCSD(T) in a local approximation (DLPNO) and near its basis limit, on B3LYP-D4's structures and vibrations of the lowest forms that a learned potential proposed, at 25 °C. Any CCSD(T) has ωB97M-V's outer waters. All methods share their arrangements, which scatter by about 6 kJ/mol a solute, so small differences between members may be chance. Against 76 potentials that were measured, or follow from measured constants, ωB97M-V's values with 12 outer waters were 0.20 V off on average (34% of their mean size), with a mean error of +0.12. The other methods' average misses were: PBE0-D3(BJ) 0.19, r²SCAN-D4 0.31, CCSD(T) 0.08 (on 12). Between like-charged cases that differ only in the ion or the ligand, the 104 changes were off by 35% of their measured mean size, and 96% of the 83 of 0.2 V or more had the right sign. Within one oxidation state, the 46 changes were off by 14% of their measured mean size, and 100% of the 35 of 0.2 V or more had the right sign. The check of ωB97M-V, whose marks were 0.3 V, 50% and 85%, was passed."], "members": [{"member": "n = 2", "note": "[CrO₃F₂]²⁻ + H₂O + 3 H⁺ + 3 e⁻ ⇌ [CrF₂(OH)₃(H₂O)]²⁻.", "ωB97M-V": 1.7, "PBE0-D3(BJ)": 1.53, "r²SCAN-D4": 1.0}, {"member": "n = 3", "note": "[CrO₂F₃(OH)]²⁻ + 3 H⁺ + 3 e⁻ ⇌ [CrF₃(OH)₂(H₂O)]²⁻.", "ωB97M-V": 2.01, "PBE0-D3(BJ)": 1.87, "r²SCAN-D4": 1.27}, {"member": "n = 4", "note": "[CrO₂F₄]²⁻ + 3 H⁺ + 3 e⁻ ⇌ [CrF₄(OH)(H₂O)]²⁻.", "ωB97M-V": 2.02, "PBE0-D3(BJ)": 1.9, "r²SCAN-D4": 1.32}], "agreement": {"margin": 0.05, "all methods": {"on_each_member's_sign": {"agree": 3, "disagree": 0}, "on_each_pair's_order": {"agree": 2, "disagree": 0, "too_close_to_tell": 1}}, "PBE0-D3(BJ) against ωB97M-V": {"on_each_member's_sign": {"agree": 3, "disagree": 0}, "on_each_pair's_order": {"agree": 2, "disagree": 0, "too_close_to_tell": 1}, "mean_difference": -0.143, "mean_absolute_difference_as_percent_of_the_mean_size": 7.5, "mean_absolute_difference_in_changes_between_members_as_percent_of_their_mean_size": 15.6}, "r²SCAN-D4 against ωB97M-V": {"on_each_member's_sign": {"agree": 3, "disagree": 0}, "on_each_pair's_order": {"agree": 2, "disagree": 0, "too_close_to_tell": 1}, "mean_difference": -0.713, "mean_absolute_difference_as_percent_of_the_mean_size": 37.3, "mean_absolute_difference_in_changes_between_members_as_percent_of_their_mean_size": 12.5}}}, {"quantity": "standard potential against the hydrogen electrode, in V, with no outer waters", "methods_and_checks": ["Single points in def2-TZVPD and SMD water, with any CCSD(T) in a local approximation (DLPNO) and near its basis limit, on B3LYP-D4's structures and vibrations of the lowest forms that a learned potential proposed, at 25 °C. Each species' form was chosen by ωB97M-V, allowing for outer waters, and so needn't be its lowest without them, or in another method. Against 76 potentials that were measured, or follow from measured constants, ωB97M-V's values with no outer waters were 0.47 V off on average (83% of their mean size), with a mean error of +0.43. The other methods' average misses were: PBE0-D3(BJ) 0.36, r²SCAN-D4 0.27, LC-ωPBE-D3(BJ) 0.44, CCSD(T) 0.29 (on 12). Between like-charged cases that differ only in the ion or the ligand, the 104 changes were off by 29% of their measured mean size, and 99% of the 83 of 0.2 V or more had the right sign. Within one oxidation state, the 46 changes were off by 18% of their measured mean size, and 100% of the 35 of 0.2 V or more had the right sign. The check of ωB97M-V, whose marks were 0.3 V, 50% and 85%, was missed."], "members": [{"member": "n = 2", "note": "[CrO₃F₂]²⁻ + H₂O + 3 H⁺ + 3 e⁻ ⇌ [CrF₂(OH)₃(H₂O)]²⁻.", "ωB97M-V": 1.43, "PBE0-D3(BJ)": 1.25, "r²SCAN-D4": 0.7, "LC-ωPBE-D3(BJ)": 1.34}, {"member": "n = 3", "note": "[CrO₂F₃(OH)]²⁻ + 3 H⁺ + 3 e⁻ ⇌ [CrF₃(OH)₂(H₂O)]²⁻.", "ωB97M-V": 1.83, "PBE0-D3(BJ)": 1.66, "r²SCAN-D4": 1.06, "LC-ωPBE-D3(BJ)": 1.74}, {"member": "n = 4", "note": "[CrO₂F₄]²⁻ + 3 H⁺ + 3 e⁻ ⇌ [CrF₄(OH)(H₂O)]²⁻.", "ωB97M-V": 1.92, "PBE0-D3(BJ)": 1.75, "r²SCAN-D4": 1.14, "LC-ωPBE-D3(BJ)": 1.83}], "agreement": {"margin": 0.05, "all methods": {"on_each_member's_sign": {"agree": 3, "disagree": 0}, "on_each_pair's_order": {"agree": 3, "disagree": 0}}, "PBE0-D3(BJ) against ωB97M-V": {"on_each_member's_sign": {"agree": 3, "disagree": 0}, "on_each_pair's_order": {"agree": 3, "disagree": 0}, "mean_difference": -0.173, "mean_absolute_difference_as_percent_of_the_mean_size": 10.0, "mean_absolute_difference_in_changes_between_members_as_percent_of_their_mean_size": 2.0}, "r²SCAN-D4 against ωB97M-V": {"on_each_member's_sign": {"agree": 3, "disagree": 0}, "on_each_pair's_order": {"agree": 3, "disagree": 0}, "mean_difference": -0.76, "mean_absolute_difference_as_percent_of_the_mean_size": 44.0, "mean_absolute_difference_in_changes_between_members_as_percent_of_their_mean_size": 10.2}, "LC-ωPBE-D3(BJ) against ωB97M-V": {"on_each_member's_sign": {"agree": 3, "disagree": 0}, "on_each_pair's_order": {"agree": 3, "disagree": 0}, "mean_difference": -0.09, "mean_absolute_difference_as_percent_of_the_mean_size": 5.2, "mean_absolute_difference_in_changes_between_members_as_percent_of_their_mean_size": 0.0}}}]}